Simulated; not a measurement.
{"formula": "Ba2ZnInN", "space_group": "P2_1/m", "property": "electric field gradients and quadrupole couplings", "method": {"name": "r²SCAN+rVV10", "program": "dft", "known_error": "In our tests on 74 crystals, 83 quadrupole couplings of various elements lay typically 10% from the measured ones, and within 25% four times in five, though small ones can be far off."}, "notes": ["The gradients are for atoms at rest. Vzz is the tensor's principal value of largest size. A coupling is the size of eQVzz/h, for the isotope's tabulated quadrupole moment Q (Stone, IAEA, INDC(NDS)-0833, 2021). A site's number counts its element's sites in the structure's order.", "Spin–orbit coupling is left out, which can move the gradients at and beside In. In our tests it moved some heavy elements' by next to nothing, and Bi's in Bi₂Se₃ by over half."], "caution": "Some of these results are doubtful; see the notes after them.", "values": {"sites": {"Ba1": {"Vzz_1e21_V_per_m2": -5.78, "asymmetry": 0.67, "isotope": "137Ba", "quadrupole_coupling_size_MHz": 33.0, "highest_NQR_line_MHz": 17.7}, "Ba2": {"Vzz_1e21_V_per_m2": 6.44, "asymmetry": 0.53, "isotope": "137Ba", "quadrupole_coupling_size_MHz": 36.8, "highest_NQR_line_MHz": 19.2}, "Zn": {"Vzz_1e21_V_per_m2": -13.7, "asymmetry": 0.54, "isotope": "67Zn", "quadrupole_coupling_size_MHz": 40.4, "highest_NQR_line_MHz": 11.5}, "In": {"Vzz_1e21_V_per_m2": -22.6, "asymmetry": 0.59, "Vzz_axis": "along a", "isotope": "115In", "quadrupole_coupling_size_MHz": 422, "highest_NQR_line_MHz": 68.3}, "N": {"Vzz_1e21_V_per_m2": 1.82, "asymmetry": 0.25, "isotope": "14N", "quadrupole_coupling_size_MHz": 0.899, "highest_NQR_line_MHz": 0.729}}}, "structure": {"cell": {"a": 8.098, "b": 4.124, "c": 9.372, "beta": 112.2}, "sites": [["Ba", "2e", 0.1837, 0.25, 0.4697], ["Ba", "2e", 0.1891, 0.25, 0.8814], ["Zn", "2e", 0.5736, 0.25, 0.2482], ["In", "2e", 0.6562, 0.25, 0.7713], ["N", "2e", 0.83, 0.25, 0.3209]], "relaxed_in": "r²SCAN+rVV10", "starting_structure": "a calculated one from the Alexandria database"}, "ground_state": {"method": "r²SCAN+rVV10", "program": "dft", "energy_above_hull_meV_per_atom": 87, "magnetic_order": "none"}, "notes_on_the_results": {"notes": ["By Löwdin's projections, In's p orbital along the axis of Vzz holds 1.06 electrons, and the two across it 0.68 each on average. These counts move charge from anions to cations, so they compare only between sites with like neighbours, and to about 0.03 electron. In our tests such counts followed large changes of a gradient, but not always those of about 10%.", "At Ba1, Ba2, Zn and N, a coarser mesh of k-points may change the gradient by up to a quarter, or by 0.04 × 10²¹ V/m² where it is small."]}, "run_times": {"this_property": ["r²SCAN+rVV10 single point with electric field gradients, 2 runs (10 atoms): 27 s (672 k-points) and 43 s (1,386 k-points) on 16 vCPUs (AMD EPYC).", "r²SCAN+rVV10 single point (10 atoms, 288 k-points): 21 s on 16 vCPUs (AMD EPYC).", "Together these used 24 vCPU-minutes."]}}